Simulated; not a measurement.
{"formula": "Fe2IrCu", "space_group": "Cmmm", "property": "plasma frequency and Fermi velocity", "method": {"name": "r²SCAN", "program": "The DFT code and BoltzTraP2 26.3.1", "known_error": "In our tests on 28 metals, its plasma frequencies missed the measured ones by 13% in the median and were mostly too high, most of all in the magnets Fe and FeSn, at 1.7 and 2.6 times the measured."}, "notes": ["BoltzTraP2 interpolated the bands from 891 irreducible k-points. The sums over the Fermi surface are at 300 K, without spin–orbit coupling. The plasma frequency is Drude's, unscreened. All electrons are taken to have one mean free path λ, which isn't calculated. Correlations that make electrons heavier are left out.", "These are the figures of the magnetic order that is given, and can change much with that order.", "The remaining notes are on the crystal's structure and ground state.", "r²SCAN puts the magnetic metals Cr, Fe and Co too low in energy beside many of their compounds, so one that has been made can seem unstable, most of all where that element is among its competing phases.", "r²SCAN can give a metal moments that are too large, or that the real one lacks, and can choose the wrong order."], "values": {"plasma_frequency_eV": 4.11, "rms_fermi_velocity_1e5_m_per_s": 4.12, "resistivity_times_mean_free_path_1e-16_ohm_m2": 12.9, "lowest_plasma_frequency_eV": 2.2, "highest_plasma_frequency_eV": 4.89, "resistivity_times_mean_free_path_along_best_axis_1e-16_ohm_m2": 9.44, "resistivity_times_mean_free_path_along_worst_axis_1e-16_ohm_m2": 33.9}, "structure": {"cell": {"a": 5.297, "b": 6.979, "c": 2.762}, "sites": [["Fe", "4e", 0.25, 0.25, 0], ["Ir", "2c", 0.5, 0, 0.5], ["Cu", "2d", 0, 0, 0.5]], "relaxed_in": "r²SCAN", "starting_structure": "a calculated one from the Alexandria database"}, "ground_state": {"method": "r²SCAN", "program": "dft", "energy_above_hull_meV_per_atom": 89, "magnetic_order": "antiferromagnetic"}, "notes_on_the_results": {"notes": ["The plasma frequency is 4.89 eV along a, 4.68 along b and 2.20 along c, with a root mean square of 4.11. On their own k-mesh, these sums have 0.48 states per eV and atom at the Fermi level.", "The resistivity times λ is 9.44 × 10⁻¹⁶ Ω m² along a, 10.2 along b and 33.9 along c, with a harmonic mean of 12.9."]}, "run_times": {"this_property": ["r²SCAN single point with band energies, 6 runs (8 atoms, 2,028 k-points, spin-polarised): from 29 s (bands at 150 k-points) to 45 s (bands at 343 k-points) on 16 vCPUs (AMD EPYC), summing to 3.8 min.", "BoltzTraP2, band interpolation and Boltzmann transport, 3 runs (8 atoms, 8 bands): from 5 s (150 irreducible k-points) to 10 s (891 irreducible k-points) on 4 vCPUs (AMD EPYC), summing to 20 s.", "Together these used 62 vCPU-minutes."]}}